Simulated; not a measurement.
{"formula": "FeBi2", "space_group": "I4/mcm", "property": "magnetic moments under pressure", "method": {"name": "r²SCAN, from cells of slightly less and more volume with the shape and atoms relaxed, at 0 K", "program": "dft", "known_error": "In our tests of r²SCAN on three strongly magnetic metals, the net moment's fall with pressure was within 12% of the measured one in two of them, but three times too small in YFe₂, and in 29 crystals whose d ln m/d ln V was 1 or more, another meta-GGA found no magnetic order in half, and typically differed by a factor of two in the rest."}, "notes": ["The values leave out spin–orbit coupling.", "The remaining notes are on the crystal's structure and ground state.", "r²SCAN can give a metal moments that are too large, or that the real one lacks, and can choose the wrong order."], "caution": "The crystal's structure or ground state is in some doubt; see the notes after the results.", "structure": {"cell": {"a": 7.178, "c": 5.566}, "sites": [["Fe", "4a", 0, 0, 0.25], ["Bi", "8h", 0.1651, 0.6651, 0]], "relaxed_in": "r²SCAN", "starting_structure": "a calculated one from the Open Quantum Materials Database"}, "values": {"log_moment_slope_with_log_volume": 0.54, "hydrostatic_bulk_modulus_GPa": 64.1}, "ground_state": {"method": "r²SCAN", "program": "dft", "energy_above_hull_meV_per_atom": 360, "magnetic_order": "antiferromagnetic"}, "notes_on_the_results": {"notes": ["With 2% less and more volume (steps of 0.02 in ln V), and the shape and atoms relaxed, in the same magnetic order, the pressure changes by +1.35 and −1.22 GPa, which is a bulk modulus of 64.1 GPa. Each 1% of volume changes a by 0.40% and c by 0.21%.", "The integral of the spin density's size, which is 1.13 μB per atom, changes by −1.10% when squeezed and by +1.05% when stretched, so d ln m/d ln V is 0.54.", "The remaining notes are on the crystal's structure and ground state.", "In its magnetic order, a distortion strains the crystal by up to 1.9%, which is averaged out in the structure that is given."]}, "run_times": {"this_property": ["r²SCAN relaxation in a fixed cell, 6 runs (12 atoms, 320 k-points, spin-polarised): from 24 s (1 step) to 42 s (3 steps) on 16 vCPUs (AMD EPYC), summing to 3.1 min."]}}